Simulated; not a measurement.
{"formula": "Ba3Sb2O", "space_group": "Pbam", "property": "surface energy and band edges", "of": {"face": "(0 1 0)", "termination": "Ba, with O at 0.57 Å beneath it as cut"}, "method": {"name": "r²SCAN+rVV10 on a slab, with HSE06 for the band edges that are marked so", "program": "dft", "known_error": "In our tests on ten faces, ionisation energies were on average 0.4 eV off in HSE06 and 0.8 in r²SCAN, and up to 1.1 and 1.7 too low (MgO), and seven faces' affinities 0.3 and 0.4 eV off on average, and up to 0.9 and 1.2; the surface energy is untested."}, "notes": ["The band edges are the crystal's own, and leave out the face's states in the gap.", "The cut breaks 12.6 Ba–Sb (3.46 to 3.73 Å) bonds per nm², for the two new faces together.", "The slab is bare and stoichiometric. A learned potential (PET-OMat) chose its cut and starting positions, from which r²SCAN+rVV10 relaxed it, with its middle held. A reconstruction may have been missed.", "The values leave out spin–orbit coupling.", "The remaining notes are on the crystal's structure and ground state.", "Without spin–orbit coupling, a narrow gap in r²SCAN+rVV10 of a compound of Sb, Te, Hg or Tl can be too wide as well as too narrow."], "caution": "Some of these results are doubtful; see the notes after them.", "values": {"surface_energy_J_per_m2": 0.59, "ionisation_energy_eV": 1.85, "electron_affinity_eV": 1.19, "ionisation_energy_hse06_eV": 1.93, "electron_affinity_hse06_eV": 0.98, "gap_at_face_eV": 0.56, "empty_surface_states_below_conduction_bottom_eV": 0.11, "tensile_surface_stress_averaged_over_directions_N_per_m": 0.4, "outer_atoms_move_out_from_slab_middle_A": {"Ba": -0.11}}, "structure": {"cell": {"a": 12.45, "b": 12.689, "c": 5.087}, "sites": [["Ba", "4g", 0.0289, 0.1734, 0], ["Ba", "4g", 0.1812, 0.5157, 0], ["Ba", "4h", 0.2445, 0.7391, 0.5], ["Sb", "4h", 0.0121, 0.3879, 0.5], ["Sb", "4h", 0.1121, 0.9785, 0.5], ["O", "4g", 0.2299, 0.1942, 0]], "relaxed_in": "r²SCAN+rVV10", "starting_structure": "a measured one from the Crystallography Open Database", "slab": {"atoms": 48, "thickness_A": 25.4, "surface_cell": {"a": 5.09, "b": 12.45, "gamma": 90.0}}}, "ground_state": {"method": "r²SCAN+rVV10", "program": "dft", "energy_above_hull_meV_per_atom": 0, "magnetic_order": "none"}, "notes_on_the_results": {"notes": ["The lowest of the face's empty states lies only 1.30 eV under the vacuum level, and so may reach well outside the face."]}, "run_times": {"this_property": ["The learned potential PET-OMat, first guess at the structure, which DFT may not use (24 atoms): 14 s on 4 vCPUs (AMD EPYC).", "The learned potential PET-OMat, screening and relaxations of candidate slabs, 3 runs (at most 128 atoms): from 79 s (1 face) to 6.7 min (14 faces) on 16 vCPUs (AMD EPYC), summing to 10 min.", "r²SCAN+rVV10 relaxation in a fixed cell, 9 runs (cell with vacuum): from 29 s (24 atoms, 10 k-points, 5 steps) to 5.4 min (72 atoms, 10 k-points, 10 steps) on 16 vCPUs (AMD EPYC), summing to 19 min.", "r²SCAN+rVV10 single point, 24 runs: from 13 s (24 atoms, 54 k-points) to 9.1 min (96 atoms, 30 k-points, cell with vacuum) on 16 vCPUs (AMD EPYC), summing to 43 min.", "r²SCAN+rVV10 single point (24 atoms, 8 k-points, cell with vacuum): 40 s on 4 vCPUs (AMD EPYC).", "r²SCAN+rVV10 single point with band energies, 4 runs: from 12 s (24 atoms, 32 k-points, bands at 1 k-point) to 4.7 min (72 atoms, 12 k-points, bands at 18 k-points, cell with vacuum) on 16 vCPUs (AMD EPYC), summing to 9.1 min.", "HSE06 single point with band energies (24 atoms, 8 k-points, bands at 4 k-points): 33 s on 32 vCPUs (AMD EPYC).", "HSE06 single point, 4 runs (cell with vacuum): from 92 s (24 atoms, 8 k-points) to 9.3 min (48 atoms, 8 k-points) on 16 vCPUs (AMD EPYC), summing to 16 min.", "Together these used 26 vCPU-hours.", "These runs were for 5 cuts of its faces together."]}}